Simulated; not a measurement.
{"formula": "Y2Mo3O12", "space_group": "P-42_1m", "property": "band gap under pressure", "method": {"name": "r²SCAN, from cells of slightly less and more volume with the shape and atoms relaxed, at 0 K", "program": "dft", "known_error": "In our tests of r²SCAN on nine mostly stiff crystals without moments, the gap's dE/d ln V was on average 1.0 eV from the measured one and its dE/dP 7 meV per GPa, though a soft crystal's error per GPa can be many times that."}, "notes": ["The remaining notes are on the crystal's structure and ground state.", "A real form can lie above another if it is made at high pressure or temperature. DFT can also misrank two forms, as r²SCAN puts rutile above anatase, and hcp Co above bcc.", "In a wide-gap oxide of Ti, V, Nb, Ta, Mo or W, the gap in r²SCAN is typically 0 to 15% below the measured edge of absorption, by our tests."], "caution": "Some of these results are doubtful; see the notes after them.", "structure": {"cell": {"a": 7.366, "c": 10.569}, "sites": [["Y", "4e", 0.1865, 0.6865, 0.2615], ["Mo", "2a", 0, 0, 0], ["Mo", "4e", 0.2069, 0.7069, 0.6444], ["O", "4e", 0.1946, 0.6946, 0.4789], ["O", "4e", 0.3734, 0.8734, 0.6904], ["O", "8f", 0.0045, 0.225, 0.704], ["O", "8f", 0.0407, 0.8095, 0.0967]], "relaxed_in": "r²SCAN", "starting_structure": "a calculated one from the Materials Project"}, "values": {"gap_slope_with_pressure_meV_per_GPa": 9.5, "gap_slope_with_log_volume_eV": -0.63, "least_direct_gap_slope_with_log_volume_eV": -0.65, "hydrostatic_bulk_modulus_GPa": 65.9}, "ground_state": {"method": "r²SCAN", "program": "dft", "energy_above_hull_meV_per_atom": 8, "band_gap_eV": 3.98, "magnetic_order": "none"}, "notes_on_the_results": {"notes": ["With 2% less and more volume (steps of 0.02 in ln V), and the shape and atoms relaxed, the pressure changes by +1.35 and −1.29 GPa, which is a bulk modulus of 65.9 GPa. Each 1% of volume changes a by 0.32% and c by 0.36%.", "The r²SCAN gap changes by +11 meV when squeezed and by −14 meV when stretched, so dE/d ln V is −0.63 eV and dE/dP is 9.5 meV per GPa.", "The least direct gap changes by +13 meV when squeezed and by −13 meV when stretched, so its dE/d ln V is −0.65 eV and its dE/dP is 9.8 meV per GPa.", "A slope of under 1 eV in the volume is within the method's error, so even its sign is unsure.", "The remaining notes are on the crystal's structure and ground state.", "The crystal lies 8 meV per atom above another structure of this formula, one built by analogy with a form of Sm₂Mo₃O₁₂, in space group C2/c."]}, "run_times": {"this_property": ["r²SCAN relaxation in a fixed cell, 7 runs (34 atoms, 64 k-points): from 20 s (2 steps) to 38 s (5 steps) on 16 vCPUs (AMD EPYC), summing to 3.3 min.", "r²SCAN single point with band energies, 3 runs (34 atoms, bands at 22 k-points): from 16 s (36 k-points) to 17 s (3×3×3 k-mesh) on 16 vCPUs (AMD EPYC), summing to 49 s.", "Together these used 66 vCPU-minutes."]}}